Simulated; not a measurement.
{"formula": "KRhBr4", "space_group": "C2/c", "property": "band gap", "method": {"name": "HSE06, without phonons or spin–orbit coupling, but for the values that name the coupling", "program": "dft", "known_error": "In our tests on 13 compounds of Ru, Rh or Os without moments, to which it gave under 2.3 eV, HSE06's gap was always wider than the measured one, by 0.35 eV on average."}, "notes": ["If this gap lies between the filled and the empty d levels of Rh, excitations within that shell can absorb light far below it.", "Coordinates of k are in the reciprocal axes of the conventional cell."], "structure": {"cell": {"a": 7.268, "b": 17.49, "c": 6.201, "beta": 109.32}, "sites": [["K", "4e", 0, 0.1903, 0.25], ["Rh", "4e", 0, 0.4449, 0.25], ["Br", "8f", 0.2035, 0.4534, 0.6574], ["Br", "8f", 0.2211, 0.3442, 0.1904]], "relaxed_in": "r²SCAN+rVV10", "starting_structure": "a calculated one from the Alexandria database"}, "values": {"band_gap_eV": 2.86, "gap_type": "indirect", "valence_top_at": "Γ", "conduction_bottom_at": "zone-boundary point k = (0.5, 0.5, −0.5)", "least_direct_gap_eV": 2.93, "least_direct_gap_at": "zone-boundary point k = (0, 1, 0)", "band_gap_with_spin_orbit_eV": 2.79}, "ground_state": {"method": "r²SCAN+rVV10", "program": "dft", "energy_above_hull_meV_per_atom": 59, "band_gap_eV": 1.77, "magnetic_order": "none"}, "notes_on_the_results": {"notes": ["The gap with spin–orbit coupling is HSE06's, less the 0.07 eV that the coupling takes from the gap in r²SCAN on this structure."]}, "run_times": {"this_property": ["HSE06 single point with band energies (12 atoms, 24 k-points, bands at 5 k-points): 25 s on 16 vCPUs (Intel Xeon).", "r²SCAN single point, 2 runs (12 atoms): 16 s (24 k-points) and 28 s (120 k-points) on 4 vCPUs (Intel Xeon).", "r²SCAN single point with band energies, 2 runs (12 atoms, 24 k-points): 10 s (bands at 54 k-points) and 16 s (bands at 83 k-points) on 16 vCPUs (Intel Xeon).", "r²SCAN+SOC single point with band energies (12 atoms, 24 k-points, with a search for the band edges over many further k-points): 19 s on 16 vCPUs (Intel Xeon).", "Together these used 22 vCPU-minutes.", "Of these, the runs added for a study of the band edges with spin–orbit coupling (methods run: r²SCAN, r²SCAN+SOC) used 15 vCPU-minutes.", "A calculation may also rest on runs that weren't added for it."]}}